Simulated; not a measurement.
{"formula": "Cs2PuO3", "space_group": "Cmc2_1", "property": "magnetic ground state among collinear orders", "method": {"name": "r²SCAN", "program": "dft", "known_error": "On compounds of Ce, Yb and the actinides in our tests, it told rightly whether a magnet has a net moment or is an antiferromagnet in 29 of 41, and gave moments to 30 of 43 that have no magnetic order."}, "notes": ["The moments are spins alone, and a site's is that within a sphere whose radius is about 0.4 of its atom's shortest bond.", "A label such as O1 counts that element's sites, in the structure's order.", "The values with spin–orbit coupling rest on a further run, with no atom moved and the spins started along c. All the others leave it out. A small change in an actinide's spin doesn't show that the coupling matters little.", "A partly filled 5f shell has several states in r²SCAN, and a calculation can end in one that is up to 0.1 eV per atom above the lowest, with another gap and another ranking of the magnetic orders.", "The moments on plutonium are the spins alone, without the orbital moment, which opposes the spin and is usually as large or larger. The real moments on plutonium, and their order, may be quite different, or they may vanish.", "r²SCAN puts the filled 5f levels of plutonium too high and the empty ones too low, so the real gap may be much wider than r²SCAN's, as it was by 1.5 to 2 eV in our tests of three dioxides."], "caution": "Some of these results are doubtful; see the notes after them.", "structure": {"cell": {"a": 11.579, "b": 7.613, "c": 6.507}, "sites": [["Cs", "8b", 0.164, 0.1388, 0], ["Pu", "4a", 0, 0.4172, 0.4637], ["O", "4a", 0, 0.1542, 0.4108], ["O", "8b", 0.1194, 0.4846, 0.7249]], "relaxed_in": "r²SCAN", "starting_structure": "a calculated one from the Alexandria database"}, "values": {"magnetic_order": "ferrimagnetic", "kind_of_order_is_decided_in_this_method": true, "net_moment_μB_per_formula_unit": 0.0, "site_moments_μB": {"Pu": [3.22, -3.22], "O1": [0.06, -0.06]}, "with_spin_orbit": {"sizes_of_spin_moments_μB": {"Pu": 3.06}}, "without_it_on_the_same_k_points": {"sizes_of_spin_moments_μB": {"Pu": 3.22}}, "list_of_orders_from_another_structure_or_filling": [{"order": "spins opposed in half of the Pu–Pu pairs at 3.50 Å and half at 6.92 Å", "energy_meV_per_magnetic_atom": -37}, {"order": "spins opposed in none of the Pu–Pu pairs at 3.50 Å and half at 6.92 Å", "energy_meV_per_magnetic_atom": 0.0}, {"order": "parallel spins", "energy_meV_per_magnetic_atom": 0}, {"order": "spins opposed in none of the Pu–Pu pairs at 3.50 Å and all at 6.92 Å", "energy_meV_per_magnetic_atom": 0.1}, {"order": "spins opposed in all of the Pu–Pu pairs at 3.50 Å and half at 6.92 Å", "energy_meV_per_magnetic_atom": 3.2}, {"order": "the ground state's order (spins opposed in all of the Pu–Pu pairs at 3.50 Å and none at 6.92 Å)", "energy_meV_per_magnetic_atom": 3.4}]}, "ground_state": {"method": "r²SCAN", "program": "dft", "energy_above_hull_meV_per_atom": 0}, "notes_on_the_results": {"notes": ["By their coarse meshes of k-points, the list's energies can be several meV off.", "Its opposed Pu moments are equal, as in an antiferromagnet, and it counts as ferrimagnetic only because the cell that was calculated lacks the symmetry that relates their sites in the structure that is given. Spins are opposed in all of the Pu–Pu pairs at 3.49 Å.", "This is the lowest state found from nine collinear starts. The list's distances and energies, per Pu, are from rougher runs with fewer k-points, on the structure to which parallel spins first relaxed. With the two compared states relaxed and with the full k-points, this state lies 5.8 meV per Pu below parallel spins. The order that is lowest in the list ends 2.7 meV per Pu above this one. The list leaves out further states, from +2.5 up.", "Parallel spins gain 52 meV per Pu by a distortion that changes the crystal's symmetry, to which an opposed order led, and the comparison allows for that. Much of that gain may come from another filling of the f orbitals, and not from the atoms' moves.", "A distortion to a lower symmetry strains the crystal by up to 0.5% and shifts atoms by up to 0.05 Å, which is averaged out in the structure that is given. Before that averaging, Pu has 5 O at 2.03 to 2.28 Å.", "The list is from before parallel spins gained 52 meV per Pu, so its differences hold much of that gain, and aren't couplings of the spins."]}}